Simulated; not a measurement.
{"formula": "Sc8Co2In", "space_group": "C2/m", "property": "Bader charges", "method": {"name": "r²SCAN, with Bader's analysis of the density", "program": "our DFT code", "known_error": "In our tests on over 100 crystals, our DFT code's and VASP's mean charges of an element differed by 0.01 e in the median, and by about 0.3 e at most, in perchlorates, where our DFT code's match a calculation with all the electrons."}, "notes": ["Sites are numbered by element in the order of the structure's list, and are given only where an element's atoms differ by 0.05 e or more.", "A Bader charge is not an oxidation state: in a salt it's usually smaller, and in an alloy it also counts how the atoms share the space.", "Our own script averages the atoms' charges, and gives any maximum of the density on a bond between two like atoms of a non-metal or metalloid to those atoms.", "Electrons between the atoms, as in an electride, count as an atom's unless the density has a maximum there.", "The remaining notes are on the crystal's structure and ground state.", "r²SCAN puts the magnetic metals Cr, Fe and Co too low in energy beside many of their compounds, so one that has been made can seem unstable, most of all where that element is among its competing phases.", "r²SCAN can give a metal moments that are too large, or that the real one lacks, and can choose the wrong order."], "structure": {"cell": {"a": 8.223, "b": 12.329, "c": 4.794, "beta": 102.94}, "sites": [["Sc", "4g", 0, 0.2523, 0], ["Sc", "4i", 0.3855, 0, 0.199], ["Sc", "8j", 0.1956, 0.1327, 0.5742], ["Co", "4h", 0, 0.3122, 0.5], ["In", "2a", 0, 0, 0]], "relaxed_in": "r²SCAN", "starting_structure": "a calculated one from the Alexandria database"}, "values": {"mean_charges_e": {"Sc": 1.14, "Co": -3.25, "In": -2.61}, "charges_of_unlike_sites_e": {"Sc1": 1.18, "Sc2": 1.02, "Sc3": 1.18}, "mean_basin_volumes_Å3": {"Sc": 15.3, "Co": 35.2, "In": 44.1}}, "ground_state": {"method": "r²SCAN", "program": "our DFT code", "energy_above_hull_meV_per_atom": 84, "magnetic_order": "antiferromagnetic"}, "run_times": {"this_property": ["Our DFT code, r²SCAN single point with Bader charges (22 atoms, 192 k-points, spin-polarised): 2.7 min on 16 vCPUs (Intel Xeon)."]}}